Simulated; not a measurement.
{"formula": "La2O2Se", "space_group": "P-3m1", "property": "point defect", "of": {"defect": "interstitial La"}, "method": {"name": "r²SCAN supercell at one k-point, searched from several starting structures in PBEsol, corrected for its size, and set against HSE06's band edges", "program": "VASP 6.6.1, with our DFT code for the band edges and the permittivity, and pydefect 0.10.1 for the correction", "known_error": "This sort of defect wasn't checked systematically, but donors' levels deeper than 0.1 eV were 0.4 eV from measured ones on average, and anion vacancies' 0.6 eV; formation energies were 0.5 eV off for Schottky and Frenkel pairs, nearly all in halides, and a like calculation of neutral oxygen vacancies was 0.8 eV off."}, "notes": ["Charges from +3 to −3 were calculated, in a supercell of 50 atoms whose images lie 10.1 Å apart. There, at one mean-value k-point, away from Γ, VASP relaxed 21 defect structures with PBEsol, and then, with r²SCAN, the best at each charge that the defect held. A relaxation stops, often at its first step in the second functional, once it is predicted to gain under 4 meV more in the first or 8 meV in the second, and that gain is counted. One that runs out of steps may have up to 50 meV left. The size correction (after Kumagai and Oba) uses a static permittivity of 15.7 to 16.2 by axis.", "The remaining notes are on the crystal's structure and ground state.", "The gap in r²SCAN is typically 20 to 30% too narrow, by our tests."], "caution": "Some of these results are doubtful; see the notes after them.", "values": {"host_band_gap_eV": 3.38, "stable_charges": [3, 2], "further_charges_may_be_stable": true, "transition_levels": [{"charges": "+3/+2", "above_valence_band_eV": null, "below_conduction_band_eV": null}], "formation_energy_with_fermi_level_at_valence_band_top_eV": {"+3": -2.42, "+2": null}, "formation_energy_with_fermi_level_in_mid_gap_eV": 2.66, "growth_for_these_energies": {"favours_the_defect": "most", "chemical_potentials_from_elements_at_0_K_eV": {"La": 0.0}, "in_equilibrium_with": ["elemental La"]}, "opposite_growth": {"chemical_potentials_from_elements_at_0_K_eV": {"La": -6.37}, "in_equilibrium_with": ["solid La₂O₃ from the Materials Project", "solid La₄O₄Se₃ from the Materials Project"], "adds_to_formation_energy_eV": 6.37}, "unpaired_electrons": {"+3": 0, "+2": 1}}, "structure": {"cell": {"a": 4.093, "c": 7.172}, "sites": [["La", "2d", "1/3", "2/3", 0.2885], ["O", "2d", "1/3", "2/3", 0.6236], ["Se", "1a", 0, 0, 0]], "relaxed_in": "r²SCAN", "starting_structure": "a measured one from the Crystallography Open Database"}, "ground_state": {"method": "r²SCAN", "program": "our DFT code", "energy_above_hull_meV_per_atom": 0, "magnetic_order": "none"}, "notes_on_the_results": {"notes": ["Aligned by the mean electrostatic potential, HSE06's valence-band top lies 0.31 eV below r²SCAN's, and its conduction-band bottom 0.30 eV above r²SCAN's, whose gap is 2.77 eV with the supercell's settings. Unless it is said below, a deep level stays put while those edges move, so its depth changes by that edge's shift.", "It isn't clear whether one of its orbitals shifts with a band edge from r²SCAN to HSE06, which leaves its deepest level unsettled.", "At a charge of +3, it has 6 O at 2.36 to 2.60 Å and 1 Se at 3.12 Å. At a charge of +2, with one unpaired electron and 43% of the atoms' spin on one La, it has 6 O at 2.49 to 2.52 Å and 2 Se at 3.43 to 3.48 Å. At a charge of +1, with two unpaired electrons and 44% of the atoms' spin on one La, it has 6 O at 2.55 Å, 6 La at 3.05 Å and 2 Se at 3.48 Å. At a charge of 0, with one unpaired electron and 41% of the atoms' spin on one La, it has 6 O at 2.52 to 2.56 Å, 5 La at 3.06 Å and 2 Se at 3.46 Å. At a charge of −1, with two unpaired electrons and 34% of the atoms' spin on one La, it has 6 O at 2.52 to 2.54 Å, 5 La at 3.05 to 3.08 Å and 2 Se at 3.45 Å.", "The following capture's numbers are only for information, and aren't settled, since the energy of one of its two charges isn't. At a charge of +2 the defect can capture a hole from the valence-band top, which frees 1.95 eV. The atoms then move, by 4.7 amu^½ Å in mass-weighted distance, and give 0.48 eV to phonons, so the emission peaks at 1.46 eV. Of that relaxation, 0.28 eV is the correction for the cell's size, mostly for the ions' polarisation beyond it. The motion and its forces are only those within the cell. By the forces that set off that motion, the phonons' mean energy is 50 meV, and so the Huang–Rhys factor is 9.7. That makes the band 0.37 eV wide at half its height in the cold, and 0.42 eV at 300 K. The two states' parabolas cross 1.1 eV up, which is the classical barrier to capture without light. Any error in HSE06's gap passes into these energies.", "Where La has a partly filled d or f shell, its levels are less sure, since r²SCAN misplaces such a shell. Much of the conduction-band bottom lies on La, whose 4f levels r²SCAN misplaces, so the defect's levels are less sure than usual.", "The energy at a charge of −3 turns on whether one of its orbitals shifts with a band edge from r²SCAN to HSE06, so neither that nor its levels are settled. At a charge of +2 the electron settles on La, whose empty 4f levels r²SCAN puts too low, so that charge's energy and levels aren't settled. At a charge of +1 the electron settles on La, whose empty 4f levels r²SCAN puts too low, so that charge's energy and levels aren't settled. At a charge of 0 the electron settles on La, whose empty 4f levels r²SCAN puts too low, so that charge's energy and levels aren't settled. At a charge of −1 the electron settles on La, whose empty 4f levels r²SCAN puts too low, so that charge's energy and levels aren't settled. The charge −2 misses being stable by 0.25 eV. But its electron is taken to move with the conduction-band bottom from r²SCAN to HSE06, which adds 0.30 eV, while those at −3 aren't, in much the same structure. So it may be stable, and its energy and levels aren't settled. Whether a charge more negative than +2 is stable isn't known, since that turns on an energy that this method can't give.", "These numbers aren't settled, and are only for information. With the Fermi level at the valence-band top, the formation energy came out at −0.47 eV at a charge of +2, 1.68 eV at +1, 4.57 eV at 0, 7.65 eV at −1, 11.25 eV at −2 and 14.36 eV at −3. Counted from the valence-band top, the runs put the level (+3/+2) at 1.95 eV, the level (+2/+1) at 2.15 eV, the level (+1/0) at 2.88 eV, the level (0/−1) at 3.08 eV and the level (−1/−3) at 3.35 eV.", "O₂ is taken as no richer than at 1000 K and 1 bar, and all else is at 0 K. With the Fermi level less than 0.81 eV above the valence-band top its energy is below zero, so it would form until it had pushed the Fermi level back.", "The size correction reaches 2.0 eV, so the energy at a charge of +3 is less sure. Each charge's spin was chosen at a k-point that splits degenerate levels, and in PBEsol unless another came close there, so a higher one may be the true one. Only its likeliest places were calculated, so a lower one may have been missed. Only the nearest neighbours are listed, so longer bonds may be left out. HSE06 often makes so wide a gap too narrow, by a few tenths of an eV or, in the widest, by over 2 eV, so levels may lie further from one edge or both than is given, and one just inside the true gap may be missed. The edges' error also passes into the formation energies of charged states, and of those with a shallow or localised carrier."]}, "run_times": {"this_property": ["Our DFT code, r²SCAN single point (5 atoms, 144 k-points): 4 s on 4 vCPUs (Intel Xeon 6975P-C).", "Our DFT code, HSE06 single point (5 atoms, 144 k-points): 18 s on 16 vCPUs (AMD EPYC).", "Our DFT code, r²SCAN single point with band energies (5 atoms, 196 k-points, bands at 4 k-points): 6 s on 4 vCPUs (Intel Xeon Platinum 8375C).", "Our DFT code, r²SCAN DFPT Γ-point phonons, permittivity and Born charges with their ground state (5 atoms, 196 k-points, further k-points of its own for the field's response): 12 s on 16 vCPUs (AMD EPYC).", "pydefect, finite-size charge corrections, 31 runs: 2 to 3 s each on 4 vCPUs, summing to 71 s.", "Its runs, timed or not, include those on the perfect crystal, and any on an element, but not those behind its hull of competing phases."]}}